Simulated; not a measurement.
{"formula": "TiRu7O16", "space_group": "Immm", "property": "a calculation that gave no result", "of": {"calculation": "magnetocrystalline anisotropy", "settings": {"functional": "r2SCAN", "self-consistent": false}}, "method": {"name": "magnetocrystalline anisotropy, for the crystal as relaxed in r²SCAN", "program": "dft"}, "notes": ["The remaining notes are on the crystal's structure and ground state.", "Without a U, r²SCAN can turn an insulating oxide or halide with moments into a metal.", "r²SCAN can give a metal moments that are too large, or that the real one lacks, and can choose the wrong order."], "caution": "The crystal's structure or ground state is in some doubt; see the notes after the results.", "structure": {"cell": {"a": 6.401, "b": 6.406, "c": 12.325}, "sites": [["Ti", "2a", 0, 0, 0], ["Ru", "2c", 0.5, 0.5, 0], ["Ru", "4i", 0, 0, 0.2483], ["Ru", "4j", 0.5, 0, 0.126], ["Ru", "4j", 0.5, 0, 0.3744], ["O", "4e", 0.3061, 0, 0], ["O", "4f", 0.1958, 0.5, 0], ["O", "8l", 0, 0.1962, 0.374], ["O", "8l", 0, 0.1973, 0.1222], ["O", "8m", 0.3018, 0, 0.2499]], "relaxed_in": "r²SCAN", "starting_structure": "an ordered model of a disordered alloy, made by putting other elements into a structure from the Materials Project or the Crystallography Open Database and relaxing it with the learned potential PET-OMat"}, "ground_state": {"method": "r²SCAN", "program": "dft", "energy_above_hull_meV_per_atom": 22, "magnetic_order": "ferrimagnetic"}, "notes_on_the_results": {"notes": ["The anisotropy is not settled, since the spins' response to spin–orbit coupling could not be solved.", "The remaining notes are on the crystal's structure and ground state.", "The ground state leaves out spin–orbit coupling, which is strong on Ru, and can change or remove the moments, and with them the order and any gap."]}, "run_times": {"this_calculation": ["r²SCAN single point with force-theorem magnetic anisotropy, stopped by an error (24 atoms, 147 k-points, spin-polarised): 43 s on 16 vCPUs (AMD EPYC)."]}}